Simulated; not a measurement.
{"material": "Two layers of PtS₂, antiparallel, under a vertical pressure of 2 GPa", "series": ["Two layers of PtS₂, antiparallel: the vertical pressure changes"], "method": "Plane-wave PAW DFT in VASP, with static nuclei and a dipole correction, for a free-standing stack. It's relaxed in r²SCAN+rVV10 at 400 eV and 12×12 k-points, and again in each of rev-vdW-DF2, optB86b-vdW and LDA, on that method's own lattice. The lattice is the lone layer's. HSE06-D3(BJ) gives single points on the r²SCAN+rVV10 structures, at 350 eV and 9×9 k-points. Levels are generalised Kohn–Sham ones, on the mesh and the lines of symmetry, or for HSE06 on its mesh and at the main method's edges and valleys. Spin–orbit coupling is left out unless it's named, and starts with spin were tried in r²SCAN+rVV10. Each layer's type of structure is assumed, and it may never have been made in that form. The whole upper layer is shifted along the cell's long diagonal, and at each shift only its mean place in the plane is held. Each stacking keeps its symmetry, which in the hollows is threefold. Barriers and stresses are read from a Fourier series through those energies and slopes. The pressure is a constant force on the outermost atoms, whose work the energies include. Real bilayers switch by moving their walls, so the barrier gives no coercive field. The FFT grids are set by hand, so that compared runs share them, and VASP warns wherever one is under its accurate size.", "definitions": "In the eclipsed stacking the facing anions lie over each other, and the hollow ones are a third and two thirds of the cell's long diagonal from it. A stacking's letters are its planes' sites from the bottom, with capitals for the anions and a space between layers. Two layers are parallel if the sites run the same way from the first plane of each to its second. The binding energy is against the layers alone on the same lattice, per area of one interface, and a spacing is between the facing planes of atoms. The potential's step is the electrostatic potential in the vacuum above less that below, and so is positive where the dipole points up. An electron's vacuum level is that much higher below than above. The polarisation is the dipole per area, which is ε₀ times the step. The moved electrons are those that cross the middle of a gap as the layers are put together.", "known_errors": ["Against measurements, r²SCAN+rVV10's mean absolute error, as a share of their mean, is 16% for the steps of BN's and four dichalcogenides' parallel stacks of 2 to 6 layers (chiefly Wang et al., arXiv:2108.07659, and Cao et al., arXiv:2407.20303; 14 values, mostly too low; 18% in changes between like cases, with 13 of 16 the right way; mark met); 2.8% for a BN bilayer's steps up to 1.7 GPa (arXiv:2609.30491; 5 values, mostly too high; 13% in changes between like cases, with 10 of 10 the right way; mark met); 6% for the splittings at K between the layers of WSe₂ (2 values; 36% in changes between like cases, with 1 of 1 the right way; mark met); 7% for bilayers' shear modes (10 values, mostly too low; 29% in changes between like cases, with 4 of 4 the right way; mark met); 6% for their breathing modes (7 values, mostly too low; 48% in changes between like cases, with 5 of 5 the right way; mark met); 51% for a shear wall's width in WS₂ (Weston et al., arXiv:1911.12664, who don't define it; 1 value, too high; mark missed); 0.3% for hexagonal layers' lattice constants, against their bulk crystals' (11 values, mostly too high; 2.2% in changes between like cases, with 53 of 53 the right way; mark met); 1.6% for the distances between layers' middles, against their bulk crystals' (13 values, mostly too high; 3.4% in changes between like cases, with 67 of 67 the right way; mark met). The marks are our own, and were set beforehand.", "Barriers and binding energies weren't checked against measurements. In an early sample of these bilayers, the bridge's energy differs from the RPA's by 6% (40 cases, and 30% at worst) in r²SCAN+rVV10, and by 77% (40 cases, mostly above, and 124% at worst) in HSE06-D3(BJ). Neither the RPA nor HSE06-D3(BJ) has its own spacings, on which that energy depends steeply.", "The LDA has no long-range dispersion. Its binding energies in an early sample of bilayers differ from r²SCAN+rVV10's by 34% (144 cases, mostly below, and 50% at worst).", "In an early sample, Quantum ESPRESSO differs from VASP by 7% (47 cases, mostly below, and at worst −9.9 against +1.9 mV) in the step, and 11% (56 cases, mostly below, and 18% at worst) in the bridge's energy. Each such percentage is the sum of the differences' sizes over the sum of the values'. A later case can differ by more than the sample's worst.", "A Janus layer's own step differs between the codes through Quantum ESPRESSO's potentials, which were made for PBE. In one MoSSe layer its step is 11% under VASP's with PseudoDojo's and 5% over with SG15's, while harder potentials move VASP's by under 2%.", "Band edges and gaps weren't checked against measurements. These methods' gaps, HSE06's included, are usually under a free layer's quasiparticle gap."], "layers_from_the_bottom": [{"layer": "PtS₂", "structure": "octahedral (T)", "r²SCAN+rVV10": {"own_lattice_constant_A": 3.527, "strain_percent": 0.0, "size_of_its_own_step_V": 0.0}}], "symmetry": "The two hollow stackings are each other's mirror images, with the same energy and opposite dipoles. So only the first is listed, and the bridge and the eclipsed stacking have no vertical dipole.", "lattice_constant_A": {"r²SCAN+rVV10": 3.527, "rev-vdW-DF2": 3.547, "optB86b-vdW": 3.544, "LDA": 3.519}, "stackings": {"first hollow": {"sites": "AbC AcB", "spacing_A": {"r²SCAN+rVV10": 2.688, "rev-vdW-DF2": 2.579, "optB86b-vdW": 2.587, "LDA": 2.456}, "potential's_step_mV": {"r²SCAN+rVV10": 134.7, "rev-vdW-DF2": 137.0, "optB86b-vdW": 135.6, "LDA": 167.0, "HSE06-D3(BJ)": 134.4}, "upward_force_left_on_the_upper_layer_eV_per_A_per_cell": {"HSE06-D3(BJ)": -0.153}, "electrons_moved_up_1e12_per_cm2": {"r²SCAN+rVV10": [-5.21]}, "rise_of_the_mean_potential_at_the_atoms_between_the_layers_mV": {"r²SCAN+rVV10": 125.3, "rev-vdW-DF2": 125.9, "rev-vdW-DF2 with spin–orbit coupling": 129.5, "optB86b-vdW": 124.7, "LDA": 154.7, "HSE06": 126.3}, "shear_mode_of_rigid_layers_per_cm": {"r²SCAN+rVV10": 24.8, "rev-vdW-DF2": 25.9, "optB86b-vdW": 25.7, "LDA": 27.7}, "breathing_mode_of_rigid_layers_per_cm": {"r²SCAN+rVV10": 40.2, "rev-vdW-DF2": 41.9, "optB86b-vdW": 41.5, "LDA": 45.4}, "gap_eV": {"r²SCAN+rVV10": 1.208, "rev-vdW-DF2": 0.915, "rev-vdW-DF2 with spin–orbit coupling": 0.919, "optB86b-vdW": 0.94, "LDA": 0.821, "HSE06": 1.764}, "valence_and_conduction_edges_against_the_vacuum_above_eV": {"r²SCAN+rVV10": [-5.944, -4.737], "rev-vdW-DF2": [-5.827, -4.911], "rev-vdW-DF2 with spin–orbit coupling": [-5.809, -4.89], "optB86b-vdW": [-5.79, -4.85], "LDA": [-5.678, -4.858], "HSE06": [-6.234, -4.47]}, "their_places": {"r²SCAN+rVV10": ["0.23 of the way from Γ to K, with 55% and 45% on the layers from the bottom", "0.50 of the way from Γ to M, with 41% and 59% on the layers from the bottom"], "rev-vdW-DF2 with spin–orbit coupling": ["0.23 of the way from Γ to K, with 56% and 44% on the layers from the bottom", "0.50 of the way from Γ to M, with 36% and 64% on the layers from the bottom"], "HSE06": ["0.23 of the way from Γ to K, with 54% and 46% on the layers from the bottom", "0.50 of the way from Γ to M, with 41% and 59% on the layers from the bottom"]}}, "bridge": {"sites": "midway between the hollows", "energy_over_the_first_hollow_meV_per_cell": {"r²SCAN+rVV10": 39.42, "LDA": 47.37, "HSE06-D3(BJ)": 52.51}, "spacing_A": {"r²SCAN+rVV10": 2.802, "LDA": 2.572}, "upward_force_left_on_the_upper_layer_eV_per_A_per_cell": {"HSE06-D3(BJ)": -0.14}}, "eclipsed": {"sites": "AbC CbA", "energy_over_the_first_hollow_meV_per_cell": {"r²SCAN+rVV10": 203.05, "optB86b-vdW": 217.73, "LDA": 236.29, "HSE06-D3(BJ)": 277.03}, "spacing_A": {"r²SCAN+rVV10": 3.445, "rev-vdW-DF2": 3.378, "optB86b-vdW": 3.379, "LDA": 3.337}, "upward_force_left_on_the_upper_layer_eV_per_A_per_cell": {"HSE06-D3(BJ)": -0.115}}}, "sliding_between_the_hollows": {"change_in_the_step_from_the_first_to_the_second_mV": {"r²SCAN+rVV10": -269.5, "rev-vdW-DF2": -274.0, "optB86b-vdW": -271.2, "LDA": -334.0, "HSE06-D3(BJ)": -268.8}, "half_the_change_in_polarisation_pC_per_m": {"r²SCAN+rVV10": 1.193, "rev-vdW-DF2": 1.213, "optB86b-vdW": 1.201, "LDA": 1.479, "HSE06-D3(BJ)": 1.19}, "methods_agree_on_that_change's_sign": "yes", "barrier_from_the_lower_hollow_meV_per_cell": {"r²SCAN+rVV10": 39.42, "LDA": 47.37}, "barrier_from_the_lower_hollow_meV_per_A2": {"r²SCAN+rVV10": 3.658, "LDA": 4.419}, "largest_shear_stress_out_of_the_lower_hollow_MPa": {"r²SCAN+rVV10": 903.0, "optB86b-vdW": 952.0, "LDA": 1094.0}}, "lone_wall_between_opposite_domains": {"model": "These are worked out from each method's sliding curve and the layer's stiffness, by the continuum Frenkel–Kontorova model of two flat sheets that share the strain, and not from a cell with a wall in it. A shear wall runs along the slip, and a tensile one across it. The width is the slip over its steepest gradient.", "layer's_C11_and_C12_N_per_m": {"r²SCAN+rVV10": [96.4, 26.7], "rev-vdW-DF2": [86.3, 23.8], "optB86b-vdW": [86.7, 24.2], "LDA": [89.9, 24.9]}, "shear_wall's_energy_eV_per_nm": {"r²SCAN+rVV10": 1.207, "rev-vdW-DF2": 1.191, "optB86b-vdW": 1.183, "LDA": 1.275}, "shear_wall's_width_nm": {"r²SCAN+rVV10": 2.48, "rev-vdW-DF2": 2.28, "optB86b-vdW": 2.3, "LDA": 2.18}, "tensile_wall's_energy_eV_per_nm": {"r²SCAN+rVV10": 2.008, "rev-vdW-DF2": 1.979, "optB86b-vdW": 1.97, "LDA": 2.121}, "tensile_wall's_width_nm": {"r²SCAN+rVV10": 4.13, "rev-vdW-DF2": 3.79, "optB86b-vdW": 3.82, "LDA": 3.62}}, "r²SCAN+rVV10_along_the_long_diagonal": {"shift_from_the_eclipsed_stacking_A": [0.0, 1.018, 2.036, 2.546, 3.055], "energy_meV_per_cell": [203.05, 128.67, 0.0, 22.3, 39.42], "spacing_A": [3.445, 3.129, 2.688, 2.748, 2.802], "potential's_step_mV": [0.0, 25.1, 134.7, 90.3, 0.0]}, "r²SCAN+rVV10_structure_in_the_first_hollow": {"cell_A": [[3.0547, -1.7636, 0.0], [3.0547, 1.7636, 0.0], [0.0, 0.0, 23.0]], "fractional_positions": {"S": "0.0000 0.0000 0.3339; 0.6667 0.6667 0.4415; 0.0000 0.0000 0.5584; 0.3333 0.3333 0.6661", "Pt": "0.3333 0.3333 0.3879; 0.6667 0.6667 0.6122"}}, "run_times": ["r²SCAN+rVV10 relaxation in VASP, 7 runs (3 to 6 atoms): 50 to 383 s each on 8 vCPUs (AMD EPYC, Intel Xeon).", "r²SCAN+rVV10 relaxation in VASP, 4 runs (6 atoms): 317 to 675 s each on 16 vCPUs (AMD EPYC).", "r²SCAN+rVV10 single point and bands in VASP (6 atoms): 89 s on 16 vCPUs (AMD EPYC).", "r²SCAN+rVV10 single points in VASP (6 atoms): 418 s on 8 vCPUs (Intel Xeon).", "rev-vdW-DF2 relaxation in VASP, 9 runs (3 to 6 atoms): 31 to 524 s each on 8 vCPUs (AMD EPYC, Intel Xeon).", "rev-vdW-DF2 single point and bands in VASP (6 atoms): 63 s on 8 vCPUs (Intel Xeon).", "rev-vdW-DF2 single point and bands with spin–orbit coupling in VASP (6 atoms): 303 s on 16 vCPUs (AMD EPYC).", "rev-vdW-DF2 single points in VASP (6 atoms): 225 s on 8 vCPUs (Intel Xeon).", "optB86b-vdW relaxation in VASP, 9 runs (3 to 6 atoms): 22 to 450 s each on 8 vCPUs (AMD EPYC, Intel Xeon).", "optB86b-vdW single point and bands in VASP (6 atoms): 63 s on 8 vCPUs (Intel Xeon).", "optB86b-vdW single points in VASP (6 atoms): 232 s on 8 vCPUs (Intel Xeon).", "LDA relaxation in VASP, 9 runs (3 to 6 atoms): 10 to 386 s each on 8 vCPUs (AMD EPYC, Intel Xeon).", "LDA single point and bands in VASP (6 atoms): 78 s on 8 vCPUs (Intel Xeon).", "LDA single points in VASP (6 atoms): 137 s on 8 vCPUs (Intel Xeon).", "HSE06-D3(BJ) single point in VASP, 3 runs (6 atoms): 390 to 770 s each on 32 vCPUs (AMD EPYC, Intel Xeon).", "r²SCAN+rVV10 single points with spin in VASP (6 atoms): 375 s on 8 vCPUs (AMD EPYC).", "r²SCAN+rVV10 single points of the layers, together and alone, in VASP (6 atoms): 144 s on 8 vCPUs (Intel Xeon)."]}